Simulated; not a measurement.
{"formula": "Li8ThO6", "space_group": "R-3", "property": "band gap", "method": {"name": "HSE06, without phonons or spin–orbit coupling, but for the values that name the coupling", "program": "dft"}, "notes": ["The change that spin–orbit coupling makes to the gap is from HSE06 made self-consistent with it.", "Coordinates of k are in the reciprocal axes of the conventional cell."], "structure": {"cell": {"a": 5.653, "c": 16.527}, "sites": [["Li", "6c", 0, 0, 0.3717], ["Li", "18f", 0.0206, 0.3044, 0.2074], ["Th", "3a", 0, 0, 0], ["O", "18f", 0.0032, 0.3592, 0.7551]], "relaxed_in": "r²SCAN", "starting_structure": "a calculated one from the Alexandria database"}, "values": {"band_gap_eV": 6.05, "gap_type": "indirect", "valence_top_at": "zone-boundary point k = (0.5, 0, 0.5)", "conduction_bottom_at": "Γ", "least_direct_gap_eV": 6.34, "least_direct_gap_at": "Γ", "band_gap_with_spin_orbit_eV": 5.87, "least_direct_gap_with_spin_orbit_eV": 6.2}, "ground_state": {"method": "r²SCAN", "program": "dft", "energy_above_hull_meV_per_atom": 59, "band_gap_eV": 5.12, "band_gap_with_spin_orbit_eV": 4.97, "magnetic_order": "none"}, "notes_on_the_results": {"on_the_method": {"known_error": "In our tests on 19 crystals other than halides to which it gave over 6 eV, HSE06 missed the measured gap, mostly an edge of absorption, by 0.65 eV on average, and was usually too narrow."}}, "run_times": {"this_property": ["HSE06 single point with band energies, 2 runs (15 atoms): 9 s (25 k-points, bands at 1 k-point) and 17 s (50 k-points, bands at 2 k-points) on 16 vCPUs (Intel Xeon).", "HSE06+SOC single point with band energies (15 atoms, 25 k-points, bands at 1 k-point): 57 s on 16 vCPUs (Intel Xeon).", "Together these used 22 vCPU-minutes."]}}